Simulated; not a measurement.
{"formula": "Rb2MgCrF6", "space_group": "I4/mmm", "property": "orbital make-up of the electronic states", "method": {"name": "r²SCAN+U (U = 1 eV on Cr), with Löwdin's projections of the states", "program": "our DFT code", "known_error": "In our tests on eleven compounds of Cr to Ni, VASP's U, which acts on other orbitals than our DFT code's, gave the d states 1 to 9 points more of the valence edge, in one made the lowest empty state another band's, and moved the d states' centre up by up to 0.4 eV and the anion's p down by up to 0.6 in the five where those were compared, while another choice of orbitals often changes a share by 10 to 60% of itself."}, "notes": ["Our DFT code projects the states on free atoms' orbitals, made orthogonal by Löwdin's method, and our own script averages over energy, so counts and shares are approximate.", "A shell's centre is the mean energy of the middle 80% of its filled states, over all its element's atoms, and its marks are the means around their 10% and 90% points. Its count includes its share of the bonds, so a formally empty shell has one too.", "What a shell has below the lowest energy that is counted, as in the 2s bands of N, O and F, is left out, so its count can be short.", "Energies are from the valence-band top, and states are counted down to −12 eV, or −17 for Rb 4p. A shell may have gaps between its marks, so its centre is a mean and needn't be a level. Weight in a distant band can pull a mark far out, and the centre too.", "The U lowers the filled states of the shell that it acts on and raises the empty ones, so these figures depend on its size.", "The shares of the highest filled and the lowest empty state are means over any states that are degenerate with them. Those within 0.3 eV can differ, since a flatter band nearby can outweigh that state.", "The rest of the states lies in shells that aren't named, such as most elements' outer s, or in no orbital, as between the atoms. Most metals' empty p shells aren't projected on, so their neighbours' counts and shares take in part of that weight.", "These states are calculated without spin–orbit coupling, which would split Rb 4p.", "The remaining notes are on the crystal's structure and ground state.", "In our tests on five chlorides and bromides, the gap in r²SCAN with a U was up to 1.5 eV too narrow. We have tested no fluoride, whose gap may be several eV too narrow.", "r²SCAN+U can choose the wrong magnetic order, or give one to a crystal that really has none."], "caution": "The crystal's structure or ground state is in some doubt; see the notes after the results.", "structure": {"cell": {"a": 5.7, "c": 8.839}, "sites": [["Rb", "4d", 0, 0.5, 0.25], ["Mg", "2a", 0, 0, 0], ["Cr", "2b", 0, 0, 0.5], ["F", "4e", 0, 0, 0.2219], ["F", "8h", 0.2519, 0.2519, 0]], "relaxed_in": "r²SCAN+U (U = 1 eV on Cr)", "starting_structure": "a calculated one from the Alexandria database"}, "values": {"filled_shells": {"Rb 4p": {"electrons_per_atom": 6.0, "centre_eV": -10.72, "lower_mark_eV": -10.9, "upper_mark_eV": -10.2}, "Cr 3d": {"electrons_per_atom": 4.3, "centre_eV": -1.61, "lower_mark_eV": -6.1, "upper_mark_eV": -0.1}, "F 2p": {"electrons_per_atom": 5.8, "centre_eV": -5.4, "lower_mark_eV": -6.9, "upper_mark_eV": -4.4}}, "shares_within_0.3_eV_of_the_valence_band_top_percent": {"Cr 3d": 82, "F 2p": 11, "the rest": 7}, "shares_within_0.3_eV_of_the_conduction_band_bottom_percent": {"Cr 3d": 81, "F 2p": 13, "the rest": 6}, "shares_of_the_highest_filled_state_percent": {"Cr 3d": 79, "F 2p": 13, "the rest": 8}, "shares_of_the_lowest_empty_state_percent": {"Cr 3d": 82, "F 2p": 10, "the rest": 9}, "other_spins_edge_below_the_valence_band_top_eV": 4.13, "other_spins_edge_above_the_conduction_band_bottom_eV": 1.22, "top_and_bottom_have_opposite_spins": false}, "ground_state": {"method": "r²SCAN+U", "program": "our DFT code", "energy_above_hull_meV_per_atom": 24, "magnetic_order": "ferromagnetic", "kind_of_order_is_decided_in_this_method": false}, "notes_on_the_results": {"notes": ["The highest energy at which Rb 4p holds most of the states is −10.41 eV, and the next band begins 2.45 eV above that.", "The remaining notes are on the crystal's structure and ground state.", "The lowest calculated mixture of competing phases rests on the fitted energy of Cr, with which that metal's compounds are usually off by 0.1 eV for each of its atoms, and seldom by over 0.3. Alloys and other metal-rich compounds of Cr are left out in r²SCAN+U, and one of them might lower the mixture.", "The magnetic order is undecided, since the lowest states are too close to rank with confidence.", "The electrons with a U may settle in several states, and this is the lowest that a search found in this cell.", "The search for the ground state also went on from the structure and moments of another calculation of this crystal, which had ended lower than its usual starts, and whose times aren't counted here. That calculation began from its own structure, in space group I4/mmm, which may have been a measured one."]}, "run_times": {"this_property": ["Our DFT code, r²SCAN+U single point with density of states (10 atoms, 6×6×6 k-mesh, 13×13×13 k-mesh for the density of states, spin-polarised): 43 s on 16 vCPUs (Intel Xeon)."]}}